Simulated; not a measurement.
{"formula": "Co2FeSi", "space_group": "Fm-3m", "property": "relaxed structure and ground state", "method": {"name": "LAK", "program": "VASP 6.6.1", "in_general": "The crystal is relaxed with density functional theory in VASP, a plane-wave PAW code, using LAK, a meta-GGA functional, with spin. DFT starts from a learned potential's guess (PET-MAD or PET-OMat) where that lies near the starting structure, and from the starting structure too where the guess goes far. A few collinear magnetic orders are tried wherever a moment survives, and the relaxation keeps the starting symmetry unless such an order lowers it. All this is at 0 K, for perfectly ordered crystals, without zero-point energy, spin–orbit coupling, a Hubbard U or long-range dispersion forces. VASP gives the energies, forces and stresses, and our own optimiser moves the atoms and the cell, with the stress corrected for the finite cutoff."}, "values": {"volume_Å3_per_atom": 11.45, "density_g_per_cm3": 7.32, "formation_energy_eV_per_atom": -0.323, "band_gap_eV": 0.0, "magnetic_order": "ferromagnetic", "net_spin_moment_μB_per_formula_unit": 6.0, "largest_atomic_spin_moment_μB": 3.2}, "structure": {"cell": {"a": 5.68}, "sites": [["Co", "8c", 0.25, 0.25, 0.25], ["Fe", "4a", 0, 0, 0], ["Si", "4b", 0.5, 0.5, 0.5]], "relaxed_in": "LAK", "starting_structure": "a calculated one from the Materials Project", "before_relaxation": {"space_group": "Fm-3m", "cell": {"a": 5.599}, "sites": [["Co", "8c", 0.25, 0.25, 0.25], ["Fe", "4a", 0, 0, 0], ["Si", "4b", 0.5, 0.5, 0.5]]}}, "notes_on_the_results": {"notes": ["Relaxed Co₂FeSi: space group Fm-3m, 4 atoms in the primitive cell, 11.45 Å³ per atom, 7.32 g/cm³", "Neighbours: Co has 4 Fe at 2.46 Å, 4 Si at 2.46 Å and 6 Co at 2.84 Å. Fe has 8 Co at 2.46 Å and 6 Si at 2.84 Å. Si has 8 Co at 2.46 Å and 6 Fe at 2.84 Å.", "Formation energy: −0.323 eV per atom, from ferromagnetic fcc Co (space group Fm-3m; LAK puts this form 66 meV per atom lower than hcp Co), ferromagnetic bcc Fe (space group Im-3m) and Si (space group Fd-3m).", "Magnetism: ferromagnetic, with a net moment of 6.00 μB per formula unit (μ₀M = 1.527 T). The moments within atomic spheres, whose radii are about 0.4 of each atom's shortest bond and so grow with it, are Co 1.61, Fe 3.20 μB.", "This is the lowest state found from nine collinear starts. On the structure relaxed from parallel spins, rougher runs with fewer k-points give the states these energies in meV per Co or Fe atom, by the share of pairs that are opposed: parallel, 0; 1/4 of Co–Fe at 2.46 Å and 1/3 of Co–Co at 2.84 Å, +194; 1/4 of Co–Fe at 2.46 Å and half of Co–Co at 2.84 Å, +231. With each relaxed and with the full k-points, the best other state of short period lies 220 meV per Co or Fe atom higher. An order that turns over less often, as with two layers up and two down, or unevenly, as with one spin in four, lies closer to parallel spins, at +179 meV per Co or Fe atom with the full k-points, but isn't counted as the best other state. The list leaves out further states, from +360 up.", "Band gap (LAK): none, so it is a metal. The density of states at the Fermi level, averaged over about 0.1 eV, is 0.15 per eV per atom. Its spin polarisation is 100%, in favour of the majority spin. It is a half-metal: the minority spin has a gap of 0.83 eV, with the Fermi level 0.52 eV above the gap's lower edge."]}, "run_times": {"this_calculation": ["VASP, LAK single point, 9 runs (light settings): from 40 s (4 atoms, 5×5×5 k-mesh, spin-polarised) to 26 min (4 atoms, 8×8×8 k-mesh, spin-polarised) on 4 vCPUs, summing to 58 min.", "VASP, LAK single point, 3 runs (spin-polarised): from 4.8 min (8 atoms, 500 k-points) to 62 min (16 atoms, 240 k-points) on 16 vCPUs, summing to 78 min.", "The learned potential PET-OMat, finite-difference Hessian to precondition DFT's relaxation, 7 runs: from 6 s (4 atoms) to 16 s (16 atoms) on 4 vCPUs, summing to 69 s.", "VASP, LAK relaxation (4 atoms, 432 k-points, spin-polarised, 4 steps): 4.2 min on 4 vCPUs (Intel Xeon).", "VASP, LAK relaxation, 5 runs (spin-polarised): from 3.6 min (4 atoms, 13×13×13 k-mesh, 3 steps) to 39 min (16 atoms, 108 k-points, 6 steps) on 16 vCPUs, summing to 1.8 h.", "VASP, LAK relaxation (16 atoms, 240 k-points, spin-polarised, 3 steps): 35 min on 32 vCPUs (AMD EPYC).", "VASP, LAK single point with band energies (4 atoms, 13×13×13 k-mesh, bands at 113 k-points, spin-polarised): 4.2 min on 16 vCPUs (AMD EPYC).", "Together these used 74 vCPU-hours."]}}